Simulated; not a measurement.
{"formula": "La2TiPd3Sb4", "space_group": "P-4m2", "property": "relaxed structure and formation energy", "method": {"name": "r²SCAN", "program": "dft", "known_error": "On compounds other than oxides and halides in our tests, it missed measured formation enthalpies by 0.06 eV per atom and volumes by 1.6% on average. Its competing phases and elements may have used any of our builds. Put on one zero, their energies agreed within 0.13 meV per atom in nine of ten, but about one magnetic run in fifty ended in another state."}, "notes": ["A learned potential took the relaxation's first steps, and DFT finished it. No distortion of lower symmetry was looked for, except any that an order of spins or orbitals brings, so the crystal may be unstable against one.", "The values with spin–orbit coupling rest on a further run, with no atom moved and the spins started along c. All the others leave it out.", "The hull is built from a list of measured and predicted phases of these elements, in the same method. Most of those were relaxed by a learned potential and then loosely by DFT, which in a few left the potential's cell as it was.", "In our tests the cohesive energies of 22 transition metals missed by 0.4 eV per atom on average, and a compound carries its elements' errors in proportion.", "The states at the Fermi level are averaged over about 0.1 eV.", "A label such as Pd1 counts that element's sites, in the structure's order.", "Our list of phases has no other structure of this formula, so none was compared.", "r²SCAN can give a metal moments that are too large, or that the real one lacks, and can choose the wrong order."], "values": {"formation_energy_eV_per_atom": -0.893, "energy_above_hull_meV_per_atom": 99, "cohesive_energy_eV_per_atom": 4.4, "band_gap_eV": 0.0, "states_at_fermi_level_per_eV_per_atom": 0.38, "unenhanced_sommerfeld_coefficient_mJ_per_K2_per_mol_of_atoms": 0.89, "density_g_per_cm3": 8.03, "volume_Å3_per_atom": 23.4, "magnetic_order": "ferromagnetic", "kind_of_order_is_decided_in_this_method": true, "net_moment_μB_per_formula_unit": 1.75, "formation_energy_with_spin_orbit_eV_per_atom": -0.889, "band_gap_with_spin_orbit_eV": 0.0, "states_at_fermi_level_with_spin_orbit_per_eV_per_atom": 0.38, "dimensions_of_bonding": 3, "is_polar": false, "nearest_neighbours_Å": {"Pd–Sb": 2.62, "Ti–Sb": 2.76, "La–Pd": 3.47}, "neighbours": {"La": "6 Pd (4 at 3.47 and 2 at 3.67 Å), 8 Sb (4 at 3.48 and 4 at 3.58 Å) and 2 Ti at 3.67 Å", "Ti": "4 Sb at 2.76 Å, 4 Pd at 3.22 Å and 4 La at 3.67 Å", "Pd1": "4 Sb at 2.76 Å, 4 Ti at 3.22 Å and 4 La at 3.67 Å", "Pd2": "5 Sb (1 at 2.62 and 4 at 2.71 Å) and 4 La at 3.47 Å", "Sb1 and Sb2": "4 Pd at 2.71 Å, 4 Sb at 3.22 Å and 4 La at 3.58 Å [distorted cuboctahedron]", "Sb3": "3 Pd (1 at 2.62 and 2 at 2.76 Å), 2 Ti at 2.76 Å and 4 La at 3.48 Å"}, "lowest_mixture_of_other_formulas": [{"formula": "Ti3Pd4Sb4", "space_group": "I-42m", "share_of_atoms": 0.367, "formation_energy_eV_per_atom": -0.656, "structure_is_from": "OQMD"}, {"formula": "LaPd2Sb2", "space_group": "P4/nmm", "share_of_atoms": 0.333, "formation_energy_eV_per_atom": -0.955, "structure_is_from": "the Materials Project"}, {"formula": "LaSb", "space_group": "Fm-3m", "share_of_atoms": 0.2, "formation_energy_eV_per_atom": -1.534, "structure_is_from": "the Materials Project"}, {"formula": "LaPdSb", "space_group": "P6_3/mmc", "share_of_atoms": 0.1, "formation_energy_eV_per_atom": -1.268, "structure_is_from": "the Materials Project"}], "energy_above_that_mixture_meV_per_atom": 99}, "structure": {"cell": {"a": 4.553, "c": 11.292}, "sites": [["La", "2g", 0, 0.5, 0.2548], ["Ti", "1a", 0, 0, 0], ["Pd", "1b", 0.5, 0.5, 0], ["Pd", "2g", 0, 0.5, 0.6297], ["Sb", "1c", 0.5, 0.5, 0.5], ["Sb", "1d", 0, 0, 0.5], ["Sb", "2g", 0, 0.5, 0.8622]], "relaxed_in": "r²SCAN", "before_relaxation": {"source": "a calculated one from the Alexandria database", "space_group": "P-4m2", "cell": {"a": 4.55, "c": 11.415}, "sites": [["La", "2g", 0, 0.5, 0.2543], ["Ti", "1a", 0, 0, 0], ["Pd", "1b", 0.5, 0.5, 0], ["Pd", "2g", 0, 0.5, 0.632], ["Sb", "1c", 0.5, 0.5, 0.5], ["Sb", "1d", 0, 0, 0.5], ["Sb", "2g", 0, 0.5, 0.8626]]}}, "notes_on_the_results": {"notes": ["The formation energy is relative to double hcp La, ω-Ti (lower in r²SCAN than its usual form), fcc Pd (ferromagnetic in r²SCAN, unlike the real metal; the moments lower that metal by about 10 meV per Pd atom) and rhombohedral Sb."]}, "run_times": {"relaxation_and_ground_state": ["The learned potential PET-MAD, first guess at the structure, which DFT may not use (10 atoms): 13 s on 4 vCPUs (AMD EPYC).", "r²SCAN single point, 6 runs (10 atoms): from 28 s (36 k-points, spin-polarised) to 63 s (256 k-points, spin-polarised, light settings) on 4 vCPUs (Intel Xeon), summing to 4.4 min.", "r²SCAN single point, 9 runs (spin-polarised): from 15 s (10 atoms, 384 k-points) to 2.6 min (20 atoms, 256 k-points) on 16 vCPUs, summing to 9.2 min.", "r²SCAN relaxation (10 atoms, 192 k-points, spin-polarised, 6 steps): 30 s on 16 vCPUs (Intel Xeon).", "r²SCAN single point with band energies (10 atoms, 512 k-points, bands at 93 k-points, spin-polarised): 55 s on 16 vCPUs (Intel Xeon).", "r²SCAN single point with density of states (10 atoms, 147 k-points, 1,176-point k-mesh for the density of states, spin-polarised): 32 s on 16 vCPUs (Intel Xeon).", "r²SCAN+SOC single point with density of states (10 atoms, 147 k-points, 1,176-point k-mesh for the density of states): 2.6 min on 16 vCPUs (Intel Xeon).", "Together these used 4.0 vCPU-hours."]}}